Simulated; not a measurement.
{"formula": "La4ZnGa3", "space_group": "I4/mmm", "property": "surface energy and work function", "of": {"face": "(1 1 4)", "termination": "La4ZnGa3, with La4ZnGa3 at 2.67 Å beneath it as cut"}, "method": {"name": "r²SCAN on a slab", "program": "dft", "known_error": "In our r²SCAN tests, work functions were 0.2 eV too low on average and up to 0.7 (37 faces of 16 crystals), and five elements' mean surface energies within 21% of measurement; compounds' are untested."}, "notes": ["The surface stress is rough: in our test on one face of a metal, it went from 0.8 to 1.9 N/m with the mesh and the thickness.", "The cut breaks 14.9 La–Ga (3.25 to 3.29 Å), 10.0 La–La (3.76 to 3.81 Å) and 5.0 La–Zn (3.27 Å) bonds per nm², for the two new faces together.", "The slab is bare and stoichiometric. A learned potential (PET-OMat) chose its cut and starting positions, from which r²SCAN relaxed it, with its middle held. A reconstruction may have been missed, and no other thickness was tried."], "values": {"surface_energy_J_per_m2": 0.93, "work_function_eV": 3.2, "tensile_surface_stress_averaged_over_directions_N_per_m": 1.3, "outer_atoms_move_out_from_slab_middle_A": {"Ga": -0.03, "La": 0.03, "Zn": -0.11}}, "structure": {"cell": {"a": 5.313, "c": 15.214}, "sites": [["La", "8g", 0, 0.5, 0.1251], ["Zn", "2a", 0, 0, 0], ["Ga", "2b", 0, 0, 0.5], ["Ga", "4e", 0, 0, 0.2478]], "relaxed_in": "r²SCAN", "starting_structure": "a calculated one from the Alexandria database", "slab": {"atoms": 32, "thickness_A": 10.7, "surface_cell": {"a": 7.51, "b": 11.33, "gamma": 70.6}}}, "ground_state": {"method": "r²SCAN", "program": "dft", "energy_above_hull_meV_per_atom": 50, "magnetic_order": "none"}, "run_times": {"this_property": ["The learned potential PET-OMat, first guess at the structure, which DFT may not use (8 atoms): 11 s on 4 vCPUs (AMD EPYC).", "The learned potential PET-OMat, screening and relaxations of candidate slabs, 4 runs (at most 112 atoms): from 32 s (1 face) to 5.5 min (14 faces) on 16 vCPUs (AMD EPYC), summing to 7.5 min.", "r²SCAN relaxation in a fixed cell, 5 runs (cell with vacuum): from 25 s (16 atoms, 49 k-points, 4 steps) to 6.0 min (48 atoms, 20 k-points, 11 steps) on 16 vCPUs (Intel Xeon), summing to 13 min.", "r²SCAN single point, 9 runs: from 42 s (16 atoms, 121 k-points, cell with vacuum) to 7.0 min (48 atoms, 42 k-points, cell with vacuum) on 16 vCPUs (Intel Xeon), summing to 21 min.", "r²SCAN single point (8 atoms, 1,089 k-points): 90 s on 4 vCPUs (Intel Xeon).", "Together these used 11 vCPU-hours.", "These runs were for 5 cuts of its faces together."]}}